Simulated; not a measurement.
{"formula": "LaY2Rh3", "space_group": "P-3m1", "property": "plasma frequency and Fermi velocity", "method": {"name": "r²SCAN", "program": "The DFT code and BoltzTraP2 26.3.1", "known_error": "In our tests on 28 metals, its plasma frequencies missed the measured ones by 13% in the median and were mostly too high, most of all in the magnets Fe and FeSn, at 1.7 and 2.6 times the measured."}, "notes": ["BoltzTraP2 interpolated the bands from 1238 irreducible k-points. The sums over the Fermi surface are at 300 K, without spin–orbit coupling. The plasma frequency is Drude's, unscreened. All electrons are taken to have one mean free path λ, which isn't calculated. Correlations that make electrons heavier are left out."], "structure": {"cell": {"a": 4.91, "c": 6.027}, "sites": [["La", "1a", 0, 0, 0], ["Y", "2d", "1/3", "2/3", 0.3386], ["Rh", "1b", 0, 0, 0.5], ["Rh", "2d", "1/3", "2/3", 0.8235]], "relaxed_in": "r²SCAN", "starting_structure": "a calculated one from the Alexandria database"}, "values": {"plasma_frequency_eV": 3.73, "rms_fermi_velocity_1e5_m_per_s": 4.32, "resistivity_times_mean_free_path_1e-16_ohm_m2": 17.6, "lowest_plasma_frequency_eV": 3.72, "highest_plasma_frequency_eV": 3.76, "resistivity_times_mean_free_path_along_best_axis_1e-16_ohm_m2": 17.3, "resistivity_times_mean_free_path_along_worst_axis_1e-16_ohm_m2": 17.8}, "ground_state": {"method": "r²SCAN", "program": "dft", "energy_above_hull_meV_per_atom": 77, "magnetic_order": "none"}, "notes_on_the_results": {"notes": ["The plasma frequency is 3.72 eV in the ab plane and 3.76 along c, with a root mean square of 3.73. On their own k-mesh, these sums have 0.60 states per eV and atom at the Fermi level.", "The resistivity times λ is 17.8 × 10⁻¹⁶ Ω m² in the ab plane and 17.3 along c, with a harmonic mean of 17.6."]}, "run_times": {"this_property": ["r²SCAN single point with band energies, 2 runs (6 atoms, 448 k-points): 15 s (bands at 94 k-points) and 18 s (bands at 181 k-points) on 4 vCPUs (AMD EPYC).", "r²SCAN single point with band energies, 5 runs (6 atoms, 448 k-points): from 8 s (bands at 320 k-points) to 15 s (bands at 1,238 k-points) on 16 vCPUs (AMD EPYC), summing to 52 s.", "BoltzTraP2, band interpolation and Boltzmann transport, 4 runs (6 atoms, 5 bands): from 7 s (423 irreducible k-points) to 15 s (1,238 irreducible k-points) on 4 vCPUs (AMD EPYC), summing to 39 s.", "Together these used 19 vCPU-minutes."]}}